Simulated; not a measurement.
{"formula": "Cs5AgBi2", "space_group": "R-3m", "property": "band gap", "method": {"name": "HSE06, without phonons or spin–orbit coupling, but for the values that name the coupling", "program": "dft", "known_error": "In our tests on 56 compounds of Tl, Pb or Bi, HSE06 without spin–orbit coupling missed the measured gap by 0.5 eV on average, and was usually too wide."}, "notes": ["The change that spin–orbit coupling makes to the gap is from HSE06 made self-consistent with it.", "In our tests on 16 gaps under 4 eV, HSE06 with the coupling was 0.2 eV narrower than measured on average, and it can be 1 eV narrower in an ionic crystal.", "Coordinates of k are in the reciprocal axes of the conventional cell."], "values": {"band_gap_eV": 1.0, "gap_type": "indirect", "valence_top_at": "zone-boundary point k = (0.5, 0, 0.5)", "conduction_bottom_at": "Γ", "least_direct_gap_eV": 1.49, "least_direct_gap_at": "Γ", "band_gap_with_spin_orbit_eV": 0.78, "least_direct_gap_with_spin_orbit_eV": 1.11}, "structure": {"cell": {"a": 6.504, "c": 30.578}, "sites": [["Cs", "3a", 0, 0, 0], ["Cs", "6c", 0, 0, 0.1385], ["Cs", "6c", 0, 0, 0.2836], ["Ag", "3b", 0, 0, 0.5], ["Bi", "6c", 0, 0, 0.4104]], "relaxed_in": "r²SCAN+rVV10", "starting_structure": "a calculated one from the Alexandria database"}, "ground_state": {"method": "r²SCAN+rVV10", "program": "dft", "energy_above_hull_meV_per_atom": 0, "band_gap_eV": 0.89, "band_gap_with_spin_orbit_eV": 0.7, "magnetic_order": "none"}, "run_times": {"this_property": ["HSE06 single point with band energies, 2 runs (8 atoms): 8 s (16 k-points, bands at 1 k-point) and 19 s (49 k-points, bands at 4 k-points) on 16 vCPUs (AMD EPYC).", "HSE06+SOC single point with band energies (8 atoms, 16 k-points, bands at 1 k-point): 50 s on 16 vCPUs (Intel Xeon).", "Together these used 21 vCPU-minutes."]}}